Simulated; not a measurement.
{"formula": "HfZn4", "space_group": "Imma", "property": "Bader charges", "method": {"name": "r²SCAN, with Bader's analysis of the density", "program": "our DFT code", "known_error": "In our tests on over 100 crystals, our DFT code's and VASP's mean charges of an element differed by 0.01 e in the median, and by about 0.3 e at most, in perchlorates, where our DFT code's match a calculation with all the electrons."}, "notes": ["Sites are numbered by element in the order of the structure's list, and are given only where an element's atoms differ by 0.05 e or more.", "A Bader charge is not an oxidation state: in a salt it's usually smaller, and in an alloy it also counts how the atoms share the space.", "Our own script averages the atoms' charges, and gives any maximum of the density on a bond between two like atoms of a non-metal or metalloid to those atoms.", "Electrons between the atoms, as in an electride, count as an atom's unless the density has a maximum there.", "The values leave out spin–orbit coupling."], "structure": {"cell": {"a": 4.198, "b": 5.733, "c": 12.957}, "sites": [["Hf", "4e", 0, 0.25, 0.3927], ["Zn", "4a", 0, 0, 0], ["Zn", "4e", 0, 0.25, 0.6128], ["Zn", "8h", 0, 0.0012, 0.8005]], "relaxed_in": "r²SCAN", "starting_structure": "a calculated one from the Alexandria database"}, "values": {"mean_charges_e": {"Hf": 1.38, "Zn": -0.35}, "charges_of_unlike_sites_e": {"Zn1": -0.38, "Zn2": -0.31, "Zn3": -0.34}, "mean_basin_volumes_Å3": {"Hf": 15.0, "Zn": 15.7}}, "ground_state": {"method": "r²SCAN", "program": "our DFT code", "energy_above_hull_meV_per_atom": 34, "magnetic_order": "none"}, "run_times": {"this_property": ["Our DFT code, r²SCAN single point with Bader charges (10 atoms, 576 k-points): 36 s on 4 vCPUs (AMD EPYC)."]}}